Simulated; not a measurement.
{"material": "amorphous SiO₂/largely crystalline HfO₂ with an oxide layer of 50% Nb and 50% Ta", "family": "dipole layers between amorphous silica and largely crystalline hafnia", "design": {"dopant": "Nb", "codopant": "Ta", "share": 50}, "added_cations_1e14_per_cm2": {"Nb": 3.63, "Ta": 3.63}, "method": "Learned potentials made this structure. NEP89 quenched the two films, and PET-MAD relaxed them, and then, with every mass set to 25 u, melted the middle of the stack at 5000 K, held it at 3200 K for 4.5 ps, cooled it to 1400 K in 9 ps and then to 100 K, and relaxed it. r²SCAN at 500 eV (PAW, Γ point, dipole correction) then relaxed it for up to 12 steps, towards 0.12 eV/Å. Atoms tagged 0 stayed where the potentials put them, and those tagged 2 moved as one body. The undoped stacks' and crystalline oxides' values were calculated beforehand in the DFT code, with the same PAW files. A threshold shift is the vacuum step of a blank, which is the same stack with a layer of HfO₂, less this stack's.", "check_against_measurements": "This method missed its check: for six elements, differences between mean shifts were 0.32 V off, where 0.25 was allowed and predicting no change gives 0.44. That supports a large change's direction, and not its size. The other quantities are unchecked. No measured shift was compared for Nb.", "limits": "There is no silicon channel, gate metal or fixed charge, and the layer was put at the interface by hand. The potentials have no explicit long-range electrostatics. PET-MAD's energies favour large dipoles more than r²SCAN's do, so it probably exaggerates differences between layers. The slab's free faces can set its gap. The melt's height is fixed by an assumed volume for each oxide, which the added thickness mostly repeats.", "note": "This is one small glass. Its step scatters from glass to glass by 0.6 to 1.2 V, depending on the layer, so only the mean of many is a prediction. A state's shares are as the DFT code divides it among the atoms, and another division would give other shares.", "zero_of_the_shifts": "The blank only adds HfO₂ to HfO₂, which should shift nothing, yet its vacuum step lies 0.26 ± 0.05 V from that of the stack with no layer, for an unknown cause. So the zero of these shifts is unsure by about that much, and those from the blank were mostly more negative than the measured ones. This layer's mean shift is negative from the blank and positive from the stack with no layer, so the calculation doesn't show which way it moves a threshold.", "threshold_shift_of_all_cells_V": {"mean": -0.201, "standard_error": 0.067, "cells": 128, "mean_from_the_stack_with_no_layer": 0.063}, "r2SCAN": {"vacuum_step_hafnia_less_silica_eV": -1.661, "slab_gap_eV": 3.182, "highest_filled_state_shares": {"O": 0.96, "Si": 0.02, "Hf": 0.0, "Ta": 0.01, "Nb": 0.01}, "lowest_empty_state_shares": {"O": 0.31, "Si": 0.0, "Hf": 0.03, "Ta": 0.01, "Nb": 0.65}, "threshold_shift_V": 0.745, "largest_force_left_eV_per_angstrom": 0.09, "dopants": {"Nb": {"effective_coordination_number": 4.33, "oxygen_bond_angstrom": 1.903, "share_of_its_oxygens_on_Si": 0.22, "share_of_its_oxygens_on_Hf": 0.44}, "Ta": {"effective_coordination_number": 4.9, "oxygen_bond_angstrom": 1.935, "share_of_its_oxygens_on_Si": 0.28, "share_of_its_oxygens_on_Hf": 0.44}}, "Si_O_Si_bridges": 44, "oxygens_on_one_Si": 8, "O_O_bonds": 0}, "structure_from_the_learned_potentials": {"cell_angstrom": [10.5, 10.5, 30.0], "elements": "O O O O O O O O O O Si O O Si O Si O Si Si Si O O Si O Si Si O O O O O O O O O Si Si Si Si O O O O Si Si Si Si O O O O O O Si O Si Si Si O Si Si O O O Si O O O O O O O O O Hf O O Hf O O O O Hf Hf O Hf Hf O O O O O O O Hf Hf Hf O O O Hf O O O O Hf O O O O O Hf Hf O O O O Hf O O O Hf Hf O O Hf Hf O O O Hf O Hf O O Hf Hf O Hf O Hf O O O O O O O O Ta O O Ta O O O Nb Ta Ta O O O Nb O O O Nb O O Nb O O", "tags": "1111110101100110011011001100011111101000000011001010110101000101010000002122121222221111211211111221122111122212122222112121221122222111112122111111111111111111111111111111", "positions_angstrom": [[8.252, 3.864, 12.612], [1.776, 6.232, 14.985], [9.572, 10.122, 10.918], [1.258, 0.643, 10.089], [10.158, 2.666, 10.935], [0.413, 3.863, 13.109], [4.453, 9.65, 6.813], [1.141, 9.975, 12.693], [8.537, 1.467, 6.365], [9.841, 5.266, 11.105], [3.148, 5.739, 14.276], [7.376, 3.233, 5.052], [0.946, 4.693, 7.054], [7.176, 5.052, 13.01], [5.736, 0.043, 10.58], [6.876, 3.673, 8.975], [5.668, 2.308, 6.577], [5.813, 10.212, 12.17], [1.147, 2.252, 10.355], [7.638, 4.477, 6.093], [7.519, 4.785, 9.974], [6.968, 2.13, 9.483], [7.037, 1.801, 5.837], [3.736, 7.984, 8.872], [1.908, 3.231, 13.0], [10.426, 10.311, 9.584], [4.227, 7.091, 6.466], [0.634, 2.072, 6.645], [2.06, 8.692, 6.947], [9.371, 8.519, 12.796], [4.117, 3.367, 16.599], [3.87, 5.673, 10.37], [9.34, 0.7, 13.337], [2.972, 4.242, 13.678], [8.34, 7.334, 10.512], [10.15, 5.696, 7.077], [8.057, 7.896, 12.06], [1.544, 3.213, 7.383], [5.978, 0.838, 9.224], [6.539, 0.26, 5.46], [0.088, 8.867, 8.779], [5.784, 6.479, 8.442], [7.687, 3.846, 7.591], [4.573, 2.698, 7.703], [4.651, 6.09, 11.774], [4.684, 6.88, 9.564], [0.469, 8.68, 7.197], [9.09, 5.178, 5.952], [3.697, 6.585, 12.996], [5.279, 3.87, 8.617], [4.217, 9.977, 12.626], [10.352, 9.984, 6.421], [2.204, 2.845, 11.446], [10.009, 9.988, 12.504], [9.738, 0.863, 8.552], [9.76, 3.887, 11.952], [5.798, 6.813, 6.835], [8.79, 5.848, 10.008], [4.536, 1.378, 8.658], [9.944, 0.983, 6.951], [3.575, 8.362, 7.283], [5.374, 7.348, 10.98], [6.461, 5.6, 6.006], [2.129, 1.828, 13.76], [6.073, 9.755, 6.676], [6.466, 0.941, 12.987], [9.519, 5.755, 8.57], [6.605, 8.215, 6.524], [3.15, 3.108, 7.042], [6.627, 10.364, 8.092], [1.504, 2.949, 8.97], [10.481, 7.232, 6.68], [4.626, 1.261, 23.131], [4.632, 10.211, 19.402], [1.124, 7.982, 24.521], [1.121, 9.236, 22.937], [6.962, 4.172, 17.225], [6.372, 5.398, 23.42], [9.736, 5.931, 17.482], [1.126, 6.511, 23.133], [6.372, 4.023, 24.89], [8.12, 9.238, 22.938], [9.873, 5.399, 23.42], [4.625, 2.73, 24.522], [4.128, 0.529, 14.979], [1.089, 3.534, 20.841], [8.981, 3.838, 17.061], [9.858, 5.106, 21.297], [8.123, 6.514, 23.13], [1.081, 4.839, 19.33], [2.884, 2.549, 21.044], [1.126, 3.985, 22.941], [6.36, 10.308, 21.279], [6.292, 7.794, 20.867], [2.768, 6.194, 19.759], [1.177, 8.858, 20.836], [2.957, 1.022, 19.594], [2.875, 1.583, 24.948], [2.873, 4.024, 24.899], [2.93, 0.855, 17.436], [8.142, 3.764, 20.875], [9.868, 1.584, 24.948], [2.875, 6.834, 24.948], [8.149, 7.579, 19.274], [5.991, 2.48, 15.198], [6.424, 6.314, 19.448], [2.897, 7.72, 21.179], [6.373, 9.274, 24.896], [8.124, 1.266, 23.122], [4.623, 6.513, 23.129], [2.853, 10.329, 21.324], [9.871, 0.148, 23.421], [4.664, 3.662, 20.79], [6.372, 6.832, 24.947], [9.873, 6.834, 24.946], [4.629, 9.237, 22.936], [4.62, 3.986, 22.939], [2.873, 0.148, 23.42], [3.704, 8.741, 16.66], [9.747, 2.51, 20.927], [1.122, 1.261, 23.137], [4.57, 8.889, 20.87], [4.625, 7.982, 24.52], [10.087, 10.383, 20.947], [2.874, 9.275, 24.889], [8.123, 2.732, 24.517], [6.211, 0.96, 19.444], [6.548, 2.553, 20.709], [8.123, 3.99, 22.935], [6.378, 1.581, 24.945], [8.122, 7.983, 24.522], [9.872, 4.026, 24.892], [6.376, 0.146, 23.42], [2.847, 4.996, 21.335], [1.889, 9.719, 19.096], [9.79, 6.375, 19.655], [8.088, 8.982, 20.767], [6.086, 6.728, 17.391], [1.123, 2.734, 24.525], [8.108, 5.043, 19.34], [2.874, 5.396, 23.425], [9.868, 9.275, 24.893], [9.817, 7.88, 21.129], [6.4, 5.084, 21.279], [1.072, 7.321, 19.462], [10.443, 0.174, 17.713], [6.001, 0.949, 17.441], [8.682, 2.727, 15.521], [4.635, 5.082, 19.404], [2.702, 0.054, 13.713], [4.338, 5.817, 15.44], [4.565, 2.262, 19.253], [5.729, 4.193, 15.889], [0.891, 7.994, 16.918], [1.099, 1.919, 19.391], [7.777, 6.517, 12.846], [1.007, 5.834, 16.737], [9.85, 1.064, 19.317], [4.497, 1.489, 16.509], [0.526, 4.114, 16.412], [6.854, 8.955, 12.298], [4.332, 7.53, 19.096], [1.502, 9.68, 17.12], [7.63, 10.48, 15.426], [6.864, 4.941, 14.574], [8.098, 0.047, 19.381], [4.292, 7.149, 17.148], [2.731, 6.004, 17.615], [8.865, 2.512, 18.538], [7.797, 1.319, 14.402], [1.785, 9.949, 15.256], [5.719, 4.97, 12.263]]}, "structure_after_r2SCAN": {"cell_angstrom": [10.5, 10.5, 30.0], "elements": "O O O O O O O O O O Si O O Si O Si O Si Si Si O O Si O Si Si O O O O O O O O O Si Si Si Si O O O O Si Si Si Si O O O O O O Si O Si Si Si O Si Si O O O Si O O O O O O O O O Hf O O Hf O O O O Hf Hf O Hf Hf O O O O O O O Hf Hf Hf O O O Hf O O O O Hf O O O O O Hf Hf O O O O Hf O O O Hf Hf O O Hf Hf O O O Hf O Hf O O Hf Hf O Hf O Hf O O O O O O O O Ta O O Ta O O O Nb Ta Ta O O O Nb O O O Nb O O Nb O O", "tags": "1111110101100110011011001100011111101000000011001010110101000101010000002122121222221111211211111221122111122212122222112121221122222111112122111111111111111111111111111111", "positions_angstrom": [[8.322, 3.696, 12.545], [1.862, 5.575, 14.959], [9.634, 9.992, 10.934], [1.297, 0.543, 10.004], [10.204, 2.522, 10.889], [0.489, 3.616, 13.079], [4.453, 9.65, 6.813], [1.212, 9.594, 12.663], [8.537, 1.467, 6.365], [9.916, 5.125, 11.094], [3.259, 5.186, 14.231], [7.376, 3.233, 5.052], [0.946, 4.693, 7.054], [7.164, 4.782, 12.973], [5.752, 0.001, 10.575], [6.876, 3.673, 8.975], [5.668, 2.308, 6.577], [5.848, 10.052, 12.137], [1.19, 2.136, 10.3], [7.638, 4.477, 6.093], [7.555, 4.718, 9.997], [6.961, 2.125, 9.48], [7.037, 1.801, 5.837], [3.736, 7.984, 8.872], [1.923, 2.838, 12.989], [10.415, 10.28, 9.574], [4.227, 7.091, 6.466], [0.634, 2.072, 6.645], [2.06, 8.692, 6.947], [9.388, 8.255, 12.786], [4.42, 2.832, 16.849], [3.844, 5.55, 10.271], [9.451, 0.384, 13.368], [3.12, 3.691, 13.654], [8.346, 7.181, 10.568], [10.15, 5.696, 7.077], [8.03, 7.674, 12.109], [1.544, 3.213, 7.383], [5.978, 0.838, 9.224], [6.539, 0.26, 5.46], [0.088, 8.867, 8.779], [5.784, 6.479, 8.442], [7.687, 3.846, 7.591], [4.573, 2.698, 7.703], [4.64, 5.834, 11.701], [4.648, 6.829, 9.555], [0.469, 8.68, 7.197], [9.09, 5.178, 5.952], [3.682, 6.142, 12.984], [5.279, 3.87, 8.617], [4.276, 9.756, 12.639], [10.352, 9.984, 6.421], [2.268, 2.575, 11.427], [10.086, 9.693, 12.485], [9.738, 0.863, 8.552], [9.831, 3.728, 11.92], [5.798, 6.813, 6.835], [8.845, 5.739, 10.028], [4.536, 1.378, 8.658], [9.944, 0.983, 6.951], [3.575, 8.362, 7.283], [5.315, 7.185, 11.021], [6.461, 5.6, 6.006], [1.981, 1.407, 13.725], [6.073, 9.755, 6.676], [6.516, 0.73, 13.013], [9.519, 5.755, 8.57], [6.605, 8.215, 6.524], [3.15, 3.108, 7.042], [6.627, 10.364, 8.092], [1.504, 2.949, 8.97], [10.481, 7.232, 6.68], [4.87, 0.048, 23.14], [4.869, 9.166, 19.409], [1.368, 6.769, 24.529], [1.366, 8.023, 22.946], [7.319, 3.516, 17.271], [6.617, 4.185, 23.429], [9.945, 5.03, 17.557], [1.37, 5.298, 23.142], [6.616, 2.81, 24.899], [8.364, 8.025, 22.946], [10.118, 4.186, 23.429], [4.87, 1.518, 24.531], [4.062, 0.333, 15.049], [1.344, 2.41, 20.876], [9.267, 2.942, 17.259], [10.11, 3.928, 21.333], [8.368, 5.301, 23.139], [1.299, 3.759, 19.392], [3.168, 1.414, 21.073], [1.371, 2.772, 22.949], [6.599, 9.121, 21.271], [6.475, 6.612, 20.756], [2.987, 5.092, 19.759], [1.421, 7.764, 20.816], [3.186, -0.052, 19.611], [3.12, 0.37, 24.957], [3.118, 2.811, 24.908], [3.132, 0.014, 17.494], [8.403, 2.574, 20.875], [10.113, 0.371, 24.956], [3.12, 5.622, 24.957], [8.395, 6.457, 19.274], [6.206, 1.915, 15.407], [6.74, 5.132, 19.354], [3.117, 6.577, 21.197], [6.617, 8.062, 24.904], [8.368, 0.053, 23.131], [4.868, 5.3, 23.138], [3.087, 9.172, 21.32], [10.116, -1.065, 23.43], [4.911, 2.577, 20.78], [6.617, 5.619, 24.956], [10.118, 5.621, 24.955], [4.874, 8.024, 22.944], [4.865, 2.773, 22.948], [3.118, -1.064, 23.429], [3.775, 7.959, 16.683], [10.001, 1.336, 21.031], [1.367, 0.048, 23.146], [4.801, 7.773, 20.856], [4.87, 6.769, 24.529], [10.281, 9.238, 20.953], [3.118, 8.062, 24.898], [8.368, 1.519, 24.525], [6.454, -0.133, 19.357], [6.764, 1.4, 20.681], [8.368, 2.777, 22.943], [6.622, 0.368, 24.954], [8.367, 6.77, 24.53], [10.116, 2.813, 24.9], [6.62, -1.067, 23.428], [3.086, 3.848, 21.329], [2.031, 8.736, 19.078], [10.07, 5.283, 19.737], [8.298, 7.85, 20.753], [6.091, 5.634, 17.35], [1.368, 1.521, 24.533], [8.451, 3.921, 19.382], [3.119, 4.183, 23.434], [10.113, 8.062, 24.902], [10.052, 6.753, 21.159], [6.673, 3.906, 21.252], [1.31, 6.269, 19.433], [10.636, -0.671, 17.676], [6.169, 0.049, 17.386], [8.869, 1.98, 15.679], [4.867, 4.082, 19.452], [2.739, -0.307, 13.731], [4.427, 5.212, 15.393], [4.781, 1.251, 19.164], [5.971, 3.678, 16.009], [1.045, 7.192, 16.888], [1.319, 0.858, 19.462], [7.672, 6.306, 12.917], [1.149, 5.044, 16.678], [10.058, -0.002, 19.379], [4.664, 0.934, 16.699], [0.741, 3.303, 16.384], [6.87, 8.784, 12.249], [4.387, 6.591, 19.059], [1.7, 8.86, 17.061], [7.676, 9.786, 15.231], [6.855, 4.419, 14.511], [8.318, -1.073, 19.362], [4.326, 6.34, 17.16], [2.859, 5.084, 17.576], [9.025, 1.482, 18.7], [7.871, 0.779, 14.45], [1.947, 9.302, 15.22], [5.744, 4.724, 12.15]]}, "run_times": ["melt and quench of 2 cells with the learned potential PET-MAD, 64 runs (172 atoms): 2,566 to 5,999 s each on 4 vCPUs (AMD EPYC, Intel Xeon).", "r²SCAN relaxation, 128 runs (172 atoms): 135 to 1,030 s each on 16 vCPUs (AMD EPYC, Intel Xeon).", "HSE06 single point, 4 runs (172 atoms): 442 to 1,088 s each on 16 vCPUs (AMD EPYC, Intel Xeon)."]}